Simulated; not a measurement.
{"formula": "Zr4Ti3Co2", "space_group": "C2/m", "property": "electric field gradients and quadrupole couplings", "method": {"name": "r²SCAN", "program": "dft", "known_error": "In our tests on 74 crystals, 83 quadrupole couplings of various elements lay typically 10% from the measured ones, and within 25% four times in five, though small ones can be far off."}, "notes": ["The gradients are for atoms at rest. Vzz is the tensor's principal value of largest size. A coupling is the size of eQVzz/h, for the isotope's tabulated quadrupole moment Q (Stone, IAEA, INDC(NDS)-0833, 2021). A site's number counts its element's sites in the structure's order.", "The remaining notes are on the crystal's structure and ground state.", "r²SCAN puts the magnetic metals Cr, Fe and Co too low in energy beside many of their compounds, so one that has been made can seem unstable, most of all where that element is among its competing phases."], "structure": {"cell": {"a": 15.821, "b": 3.093, "c": 7.658, "beta": 116.64}, "sites": [["Zr", "4i", 0.2379, 0, 0.1792], ["Zr", "4i", 0.3912, 0, 0.6242], ["Ti", "2a", 0, 0, 0], ["Ti", "4i", 0.074, 0, 0.695], ["Co", "4i", 0.3932, 0, 0.0472]], "relaxed_in": "r²SCAN", "starting_structure": "a calculated one from the Alexandria database"}, "values": {"sites": {"Zr1": {"Vzz_1e21_V_per_m2": -7.29, "asymmetry": 0.24, "isotope": "91Zr", "quadrupole_coupling_size_MHz": 31.0, "highest_NQR_line_MHz": 9.2}, "Zr2": {"Vzz_1e21_V_per_m2": -4.79, "asymmetry": 0.3, "isotope": "91Zr", "quadrupole_coupling_size_MHz": 20.4, "highest_NQR_line_MHz": 6.01}, "Ti1": {"Vzz_1e21_V_per_m2": 3.61, "asymmetry": 0.22, "isotope": "49Ti", "quadrupole_coupling_size_MHz": 21.6, "highest_NQR_line_MHz": 4.6}, "Ti2": {"Vzz_1e21_V_per_m2": 1.48, "asymmetry": 0.3, "isotope": "49Ti", "quadrupole_coupling_size_MHz": 8.81, "highest_NQR_line_MHz": 1.87}, "Co": {"Vzz_1e21_V_per_m2": 6.53, "asymmetry": 0.36, "Vzz_axis": "along b", "isotope": "59Co", "quadrupole_coupling_size_MHz": 66.3, "highest_NQR_line_MHz": 14.0}}}, "ground_state": {"method": "r²SCAN", "program": "dft", "energy_above_hull_meV_per_atom": 101, "magnetic_order": "none"}, "notes_on_the_results": {"notes": ["By Löwdin's projections, Co's d orbitals hold 7.93 electrons, and dxy + dx²−y² − (dxz + dyz)/2 − dz² is −0.01, with z along the axis of Vzz. These counts move charge from anions to cations, so they compare only between sites with like neighbours, and to about 0.03 electron. A positive imbalance makes Vzz more positive, but uneven p orbitals, which aren't counted, often outweigh it.", "At Zr1, Zr2, Ti1 and Ti2, a coarser mesh of k-points may change the gradient by up to a quarter, or by 0.04 × 10²¹ V/m² where it is small."]}, "run_times": {"this_property": ["r²SCAN single point with electric field gradients, 2 runs (9 atoms): 19 s (1,323 k-points) and 46 s (2,673 k-points) on 16 vCPUs (AMD EPYC).", "r²SCAN single point (9 atoms, 648 k-points): 22 s on 16 vCPUs (AMD EPYC).", "Together these used 23 vCPU-minutes."]}}